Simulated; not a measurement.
{"formula": "BaLu2CuO5", "space_group": "Pnma", "property": "band gap and magnetic moments under pressure", "method": {"name": "r²SCAN, from cells of slightly less and more volume with the shape and atoms relaxed, at 0 K", "program": "dft", "known_error": "In our tests of r²SCAN on nine mostly stiff crystals without moments, the gap's dE/d ln V was on average 1.0 eV from the measured one and its dE/dP 7 meV per GPa, though a soft crystal's error per GPa can be many times that, and those tests say nothing of a magnet's slopes."}, "notes": ["The remaining notes are on the crystal's structure and ground state.", "r²SCAN binds monovalent Cu in oxides too weakly against divalent Cu and the metal, by about 0.1 eV for each Cu atom in our test against measurement. So it makes Cu₂O unstable against CuO and Cu, though the real one is stable.", "r²SCAN can choose the wrong magnetic order, or give one to a crystal that really has none."], "caution": "Some of these results are doubtful; see the notes after them.", "values": {"gap_slope_with_pressure_meV_per_GPa": -1.3, "gap_slope_with_log_volume_eV": 0.18, "least_direct_gap_slope_with_log_volume_eV": 0.18, "log_moment_slope_with_log_volume": 0.07, "hydrostatic_bulk_modulus_GPa": 140}, "structure": {"cell": {"a": 11.992, "b": 5.592, "c": 7.044}, "sites": [["Ba", "4c", 0.0958, 0.25, 0.0706], ["Lu", "4c", 0.212, 0.25, 0.6162], ["Lu", "4c", 0.4259, 0.25, 0.898], ["Cu", "4c", 0.3394, 0.25, 0.2843], ["O", "4c", 0.3984, 0.25, 0.5861], ["O", "8d", 0.0677, 0.5044, 0.6623], ["O", "8d", 0.2279, 0.0027, 0.3591]], "relaxed_in": "r²SCAN", "starting_structure": "a measured one from the Crystallography Open Database"}, "ground_state": {"method": "r²SCAN", "program": "dft", "energy_above_hull_meV_per_atom": 1, "band_gap_eV": 1.55, "magnetic_order": "antiferromagnetic"}, "notes_on_the_results": {"notes": ["With 2% less and more volume (steps of 0.02 in ln V), and the shape and atoms relaxed, in the same magnetic order, the pressure changes by +2.93 and −2.65 GPa, which is a bulk modulus of 140 GPa. Each 1% of volume changes a by 0.28%, b by 0.27% and c by 0.46%.", "The r²SCAN gap changes by −5 meV when squeezed and by +2 meV when stretched, so dE/d ln V is 0.18 eV and dE/dP is −1.3 meV per GPa. The two sides differ, so that slope is rough.", "The gap stays direct, so the least direct gap has nearly the same slope.", "The integral of the spin density's size, which is 0.12 μB per atom, changes by −0.14% when squeezed and by +0.14% when stretched, so d ln m/d ln V is 0.07.", "A slope of under 1 eV in the volume is within the method's error, so even its sign is unsure.", "The remaining notes are on the crystal's structure and ground state.", "Without a U, the gap in r²SCAN of a compound with moments on an open d shell can be several times too narrow."]}, "run_times": {"this_property": ["r²SCAN relaxation in a fixed cell, 7 runs (72 atoms, 48 k-points, spin-polarised): from 86 s (1 step) to 6.2 min (5 steps) on 16 vCPUs (Intel Xeon), summing to 32 min.", "r²SCAN single point with band energies, 3 runs (72 atoms, 48 k-points, bands at 25 k-points, spin-polarised): 2.4 to 5.0 min each on 16 vCPUs (Intel Xeon), summing to 10 min.", "Together these used 11 vCPU-hours."]}}